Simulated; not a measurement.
{"formula": "BaAu4In2", "space_group": "I4/mcm", "property": "relaxed structure and formation energy", "method": {"name": "r²SCAN", "program": "dft", "known_error": "On alloys and other crystals with few anions or none in our tests, it missed measured formation enthalpies by 0.05 eV per atom and volumes by 1.5% on average. Its competing phases and elements may have used any of our builds. Put on one zero, their energies agreed within 0.13 meV per atom in nine of ten, but about one magnetic run in fifty ended in another state."}, "notes": ["A learned potential took the relaxation's first steps, and DFT finished it. No distortion of lower symmetry was looked for, except any that an order of spins or orbitals brings, so the crystal may be unstable against one.", "The values with spin–orbit coupling rest on a further run, with no atom moved. All the others leave it out.", "The hull is built from a list of measured and predicted phases of these elements, in the same method. Most of those were relaxed by a learned potential and then loosely by DFT, which in a few left the potential's cell as it was.", "In our tests the cohesive energies of 22 transition metals missed by 0.4 eV per atom on average, and a compound carries its elements' errors in proportion.", "The states at the Fermi level are averaged over about 0.1 eV.", "The formation energy is relative to bcc Ba, fcc Au and tetragonal In.", "Our list of phases has no other structure of this formula, so none was compared."], "values": {"formation_energy_eV_per_atom": -0.492, "energy_above_hull_meV_per_atom": 47, "cohesive_energy_eV_per_atom": 3.42, "band_gap_eV": 0.0, "states_at_fermi_level_per_eV_per_atom": 0.44, "unenhanced_sommerfeld_coefficient_mJ_per_K2_per_mol_of_atoms": 1.03, "density_g_per_cm3": 11.67, "volume_Å3_per_atom": 23.48, "magnetic_order": "none", "formation_energy_with_spin_orbit_eV_per_atom": -0.499, "band_gap_with_spin_orbit_eV": 0.0, "states_at_fermi_level_with_spin_orbit_per_eV_per_atom": 0.43, "dimensions_of_bonding": 3, "is_polar": false, "nearest_neighbours_Å": {"Au–Au": 2.79, "Au–In": 2.84, "Ba–Au": 3.44}, "neighbours": {"Ba": "8 Au at 3.44 Å, 8 In at 3.98 Å and 2 Ba at 4.23 Å", "Au": "4 Au (1 at 2.79, 1 at 2.90 and 2 at 3.00 Å), 4 In (1 at 2.84, 1 at 2.91 and 2 at 2.95 Å) and 2 Ba at 3.44 Å", "In": "8 Au (2 at 2.84, 2 at 2.91 and 4 at 2.95 Å), 1 In at 3.64 Å and 4 Ba at 3.98 Å"}, "lowest_mixture_of_other_formulas": [{"formula": "BaAu5In2", "space_group": "Pnma", "share_of_atoms": 0.653, "formation_energy_eV_per_atom": -0.493, "structure_is_by_analogy": true}, {"formula": "BaAu3In3", "space_group": "Pmmn", "share_of_atoms": 0.286, "formation_energy_eV_per_atom": -0.584, "structure_is_by_analogy": true}, {"formula": "BaAu2", "space_group": "P6/mmm", "share_of_atoms": 0.061, "formation_energy_eV_per_atom": -0.816, "structure_is_from": "the Materials Project"}], "energy_above_that_mixture_meV_per_atom": 47}, "structure": {"cell": {"a": 8.817, "c": 8.456}, "sites": [["Ba", "4a", 0, 0, 0.25], ["Au", "16l", 0.149, 0.649, 0.1647], ["In", "8h", 0.3542, 0.8542, 0]], "relaxed_in": "r²SCAN", "before_relaxation": {"source": "a calculated one from the Alexandria database", "space_group": "I4/mcm", "cell": {"a": 8.895, "c": 8.571}, "sites": [["Ba", "4a", 0, 0, 0.25], ["Au", "16l", 0.1485, 0.6485, 0.1646], ["In", "8h", 0.3535, 0.8535, 0]]}}, "notes_on_the_results": {"notes": ["The relaxed crystal is itself among the listed phases, one from Alexandria.", "No lower state came from starting with parallel spins."]}, "run_times": {"relaxation_and_ground_state": ["The learned potential PET-MAD, first guess at the structure, which DFT may not use (14 atoms): 16 s on 4 vCPUs (AMD EPYC).", "r²SCAN single point, 5 runs (14 atoms): from 10 s (3×3×3 k-mesh, spin-polarised) to 27 s (5×5×5 k-mesh, spin-polarised, light settings) on 4 vCPUs (Intel Xeon 6975P-C), summing to 89 s.", "r²SCAN relaxation, 2 runs (14 atoms): 37 s (5×5×5 k-mesh, 5 steps) and 57 s (256 k-points, 4 steps) on 4 vCPUs (Intel Xeon).", "r²SCAN single point with band energies (14 atoms, 192 k-points, bands at 95 k-points): 66 s on 4 vCPUs (Intel Xeon 6975P-C).", "r²SCAN single point with density of states (14 atoms, 4×4×4 k-mesh, 8×8×8 k-mesh for the density of states): 15 s on 4 vCPUs (AMD EPYC 9R45).", "r²SCAN+SOC single point with density of states (14 atoms, 4×4×4 k-mesh, 8×8×8 k-mesh for the density of states): 5 s on one H100 GPU.", "Together these used 19 vCPU-minutes and 5 s of an H100."]}}